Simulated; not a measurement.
{"reaction": "[Ru(OH)₄(H₂O)₂] + C₃H₄O₄ ⇌ [RuO(C₃H₂O₄)(H₂O)₃] + 2 H₂O", "what": "Exchange of hydroxide, oxide or water for C₃H₄O₄, to give Ru(IV) with 1 × malonate, at a net charge of 0", "ligand": {"name": "malonate", "as_a_neutral_molecule": "C₃H₄O₄", "SMILES_without_its_movable_protons,_and_with_its_donors_numbered": "[O-:1]C(=[O:2])CC([O-:3])=[O:4]"}, "about": "An equilibrium in water at 25 °C and infinite dilution, of the sort that decides what wet etches, cleans and polishes dissolve and keep in solution. A complex here has one central atom, and is given in its lowest form found, with whatever number of bound waters that has. Ions and ligands are crossed to fill series, so many of these species would really precipitate, polymerise or react further, or form too slowly to be seen, and none of that is considered.", "series": ["Exchange of hydroxide, oxide or water for C₃H₄O₄, to give M(IV) with 1 × malonate, at a net charge of 0", "Exchange of hydroxide, oxide or water for L, with a charge of 0, to give Ru(IV) with 1 × L, at a net charge of 0", "Exchange of hydroxide, oxide or water for C₃H₄O₄, to give Ru(IV) with n × malonate, at a net charge of 0", "Exchange of hydroxide, oxide or water for C₃H₄O₄, to give Ru(IV) with 1 × malonate, at a net charge of q"], "method": {"solvent": "There are two models of the water, both inside a continuum. The fuller one gives each solute 12 explicit outer waters, beyond any that are bound to its centre. The other has no outer waters. The continuum has no hydrogen bonds, and hydrates small or highly charged ions too weakly, so without outer waters a reaction that neutralises charge is often too favourable by many powers of ten.", "structures": "The learned potential OrbMol-v2, with a cheap continuum and corrections from DFT, searched the number of bound waters, the donors, the protons' places, the shape and the conformation. The lowest forms were then relaxed in B3LYP-D4 by PySCF, in C-PCM water with SMD's radii, with def2-SVP on H to F, def2-TZVP on heavier atoms (less the main groups' f functions), and diffuse functions on N, chalcogens and halogens. They were ranked by their free energy in ωB97M-V, the main method, less 8 kJ/mol for each bound water, which is our estimate of its gain from outer waters. The lowest was given outer waters, as were any close second and any likely form with one or two more bound waters, which may last only among outer ones. The lowest of those was then taken, by that method and the potential's vibrations, or by DFT's own where those were in doubt. It's used in every method. The model with no outer waters uses the form from which that cluster was begun, which needn't be its own lowest. Except under its clusters, a species is described below as it is with no outer waters.", "outer_waters": "The learned potential searched about 250 arrangements of the outer waters on that form, and B3LYP-D4 relaxed the whole of the likeliest cluster in which the solute keeps its protons and ligands. Its vibrations are from one-sided differences of DFT's forces, less the potential's estimate of their anharmonic error. A solute X has the chemical potential of X(H₂O)₁₂, less that of (H₂O)₁₂ at a twelfth of the liquid's concentration. One minimum so stands for the liquid's many arrangements. Bound waters may come off as it relaxes, which leaves more than 12 outer ones, and those further ones are subtracted at water's own chemical potential. The solute's conformation isn't searched again among the waters, so it may keep an inner hydrogen bond that they would really open. A free ligand, or an ion with only water's ligands, usually has the mean of two or three independent searches. Any CCSD(T) value with outer waters is ωB97M-V's, plus what CCSD(T) changes in the reaction without them, in which each proton is for this counted as H₃O⁺ less H₂O. There is none if a species has another form among the waters.", "free_energies": "All methods share the terms for nuclear motion: a rigid rotor with B3LYP-D4's unscaled harmonic vibrations, from differences of its forces, with Grimme's free-rotor entropy for modes under about 100 cm⁻¹. Small imaginary wavenumbers, which waters' nearly free turns often give, count as real. The terms include the spin's multiplicity and the symmetry number, which for a complex and its clusters is that of its donors on the nearest ideal polyhedron, halved if it's chiral and its ligand isn't. A linear complex has the whole molecule's, if that is larger. Other forms, conformers and orbital degeneracy aren't counted. Solutes are at 1 mol/L, and water is the pure liquid.", "open_forms": "Where one of the free ligand's lowest forms was closed by a hydrogen bond from an acidic OH, its open conformers were searched too, and the lowest was also given outer waters, unless it lay far higher.", "energies": "Final energies are single points by PySCF, in the def2-TZVPD basis with density fitting, in SMD's continuum of water at 25 °C, with SMD18's radii for Br and I and at least 2 Å for each metal. Elements past Kr have def2's scalar-relativistic core potentials, and there is no other relativity, no spin–orbit coupling and no counterpoise correction. The second continuum is C-PCM, with 1.2 times the van der Waals radii (1.32 Å for H, and at least 2.4 Å for metals) and no surface tensions. The values in a vacuum are on the same structures. There most ions with two or more negative charges don't bind their last electrons, which only the basis holds in. Open shells are unrestricted. Several fillings of the centre's open shell were tried where its levels lie close.", "water": "With outer waters, a water molecule's chemical potential is the step from (H₂O)₁₂ to (H₂O)₁₃, by the means of about 16 searches of each. Without them, it's that of one molecule in the continuum, at 55.34 mol/L.", "properties": "Charges, spins and Wiberg's bond orders are of ωB97M-V's orbitals in SMD, in intrinsic atomic orbitals that are built on the free atoms' Hartree–Fock orbitals. The frontier levels are that calculation's too, where the lowest empty one is often a diffuse state, and the dipole is about the centre of mass.", "tests": "Of 464 species that were searched again with twice the starts, 13 came out over 14 kJ/mol lower with outer waters, which is 2.5 powers of ten in a constant, and 13 as much higher. The largest fall was 25 kJ/mol. Of 925 searches of outer waters on ions that had several, 1 ended over 25 kJ/mol above their middle one, or the lower of two. Such a stray is left out, but wouldn't be noticed in a complex with a ligand, which nearly always has only one. In 189 reactions with no outer waters, ωB97M-V/def2-QZVPPD was 2.9 kJ/mol from the main method on average (4.2% of their free energies' mean size). In 189 reactions with no outer waters, ωB97M-V by Psi4 was 0.9 kJ/mol from the main method on average (1.3% of their free energies' mean size).", "runs": "The runs below include those on rival forms, whose warnings needn't apply to the forms that are used."}, "results": [{"model": "with 12 outer waters", "equation": "[Ru(OH)₄(H₂O)₂] + C₃H₄O₄ ⇌ [RuO(C₃H₂O₄)(H₂O)₃] + 2 H₂O", "known_error": "We found too few measured constants of this sort to check it. As a rough guide, this is the check of our binding constants. Against 553 binding constants that were measured, or follow from measured constants, ωB97M-V's values with 12 outer waters were 2.5 powers of ten off on average (50% of their mean size), with a mean error of +1.8.", "scatter": "Independent searches of one solute's outer waters scatter by about 6 kJ/mol, which here is a standard deviation of about 1.4 in the value.", "log₁₀ K of exchange": {"ωB97M-V": 7.0, "PBE0-D3(BJ)": 6.6, "r²SCAN-D4": 4.7}, "agreement": "The 3 methods agree in sign, and span 2.3, or 33% of ωB97M-V's value. They share the structures and the model of the water, whose errors aren't in that spread."}, {"model": "with no outer waters", "equation": "[Ru(OH)₄(H₂O)₂] + C₃H₄O₄ ⇌ [RuO(C₃H₂O₄)(H₂O)₃] + 2 H₂O", "known_error": "We found too few measured constants of this sort to check it. As a rough guide, this is the check of our binding constants. Against 553 binding constants that were measured, or follow from measured constants, ωB97M-V's values with no outer waters were 9.3 powers of ten off on average (185% of their mean size), with a mean error of +9.3.", "log₁₀ K of exchange": {"ωB97M-V": 10.7, "PBE0-D3(BJ)": 10.4, "r²SCAN-D4": 9.3, "LC-ωPBE-D3(BJ)": 10.8}, "agreement": "The 4 methods agree in sign, and span 1.5, or 14% of ωB97M-V's value. They share the structures and the model of the water, whose errors aren't in that spread.", "in_another_continuum": {"ωB97M-V in C-PCM": 9.8}}], "free_energy's_parts_kJ_per_mol": {"ωB97M-V energy in a vacuum": 43.1, "ωB97M-V SMD solvation": -96.8, "B3LYP-D4 nuclear motion, with spin and symmetry": -7.2, "total with no outer waters": -60.9, "ωB97M-V change to the model with outer waters": 20.7, "total with 12 outer waters": -40.2}, "species": [{"species": "[Ru(OH)₄(H₂O)₂]", "spin": "triplet", "spins_tried": ["triplet", "singlet"], "ωB97M-V_⟨S²⟩": 2.009, "coordination_number": 6, "shape": "octahedral", "opposite_each_other": ["H₂O and OH", "H₂O and OH", "OH and OH"], "bonds_to_the_centre": [{"donor": "OH", "B3LYP-D4_lengths_Å": [1.929, 1.934, 1.95, 1.952], "ωB97M-V_bond_orders": [0.72, 0.7, 0.64, 0.62]}, {"donor": "H₂O", "B3LYP-D4_lengths_Å": [2.162, 2.179], "ωB97M-V_bond_orders": [0.24, 0.23]}], "ωB97M-V_charges_e": {"Ru": 1.66, "OH, on average": -0.5, "H₂O, on average": 0.17}, "ωB97M-V_spin_on_the_centre": 1.62, "most_positive_proton": {"on": "O", "ωB97M-V_charge_e": 0.441, "B3LYP-D4_bond_length_Å": 0.972}, "ωB97M-V_levels_eV": {"highest filled": -9.593, "lowest empty": -0.676}, "ωB97M-V_dipole_D": 7.55, "ωB97M-V_SMD_solvation_energy_kJ_per_mol": -168.4, "B3LYP-D4_zero_point_energy_kJ_per_mol": 272.6, "symmetry_number": 2, "searched": {"relaxations by the learned potential": 660, "constitutions ranked by DFT": 35, "forms that DFT began to relax": 18}, "other_forms": [{"form": "[Ru(OH)₄(H₂O)]", "spin": "singlet", "shape": "trigonal bipyramidal", "donors": {"OH": 4, "H₂O": 1}, "free_energy_above_it_with_no_outer_waters_kJ_per_mol": {"ωB97M-V": -3.7, "PBE0-D3(BJ)": -0.7, "r²SCAN-D4": 13.5, "LC-ωPBE-D3(BJ)": 5.0}}, {"form": "[Ru(OH)₄(H₂O)₂]", "spin": "singlet", "shape": "octahedral", "donors": {"OH": 4, "H₂O": 2}, "free_energy_above_it_with_no_outer_waters_kJ_per_mol": {"ωB97M-V": 23.1, "PBE0-D3(BJ)": 33.4, "r²SCAN-D4": 35.5, "LC-ωPBE-D3(BJ)": 38.4}}], "forms_compared_with_outer_waters": {"about": "Each is from its own search, and as DFT left it. Their free energies are by ωB97M-V and the learned potential's vibrations, and are unsure by about 10 kJ/mol. ", "forms": [{"form": "[Ru(OH)₄(H₂O)₂]", "spin": "triplet", "shape": "octahedral", "donors": {"OH": 4, "H₂O": 2}, "free_energy_kJ_per_mol": 0}, {"form": "[Ru(OH)₄(H₂O)]", "spin": "singlet", "shape": "trigonal bipyramidal", "donors": {"OH": 4, "H₂O": 1}, "free_energy_kJ_per_mol": 35}]}, "its_clusters_with_outer_waters": [{"hydrogen_bonds_given_to_the_outer_waters": 7, "hydrogen_bonds_taken_from_them": 6, "ωB97M-V_charge_on_them_e": -0.02, "B3LYP-D4_bonds_to_the_centre_Å": {"OH": [1.943, 1.949, 1.969, 1.976], "H₂O": [2.1, 2.101]}, "ωB97M-V_chemical_potential_less_that_with_no_outer_waters_kJ_per_mol": -36.6}, {"hydrogen_bonds_given_to_the_outer_waters": 7, "hydrogen_bonds_taken_from_them": 7, "ωB97M-V_charge_on_them_e": -0.07, "B3LYP-D4_bonds_to_the_centre_Å": {"OH": [1.931, 1.963, 1.969, 1.979], "H₂O": [2.084, 2.101]}, "ωB97M-V_chemical_potential_less_that_with_no_outer_waters_kJ_per_mol": -42.4}]}, {"species": "C₃H₄O₄", "spin": "singlet", "the_ligands'_movable_protons_are_on": {"carboxyl O": 2}, "most_positive_proton": {"on": "O", "ωB97M-V_charge_e": 0.434, "B3LYP-D4_bond_length_Å": 0.977}, "ωB97M-V_most_negative_donor's_charge_e": -0.59, "ωB97M-V_levels_eV": {"highest filled": -10.992, "lowest empty": 0.852}, "ωB97M-V_dipole_D": 4.01, "ωB97M-V_SMD_solvation_energy_kJ_per_mol": -56.5, "B3LYP-D4_zero_point_energy_kJ_per_mol": 200.4, "symmetry_number": 1, "searched": {"relaxations by the learned potential": 352, "constitutions ranked by DFT": 2, "forms that DFT began to relax": 8}, "other_forms": [{"form": "C₃H₄O₄", "spin": "singlet", "the_ligands'_movable_protons_are_on": {"carboxyl O": 2}, "conformation": "closed by a hydrogen bond from an acidic OH to another of its oxygens", "free_energy_above_it_with_no_outer_waters_kJ_per_mol": {"ωB97M-V": -3.6, "PBE0-D3(BJ)": -7.9, "r²SCAN-D4": -8.0, "LC-ωPBE-D3(BJ)": -5.3}}], "forms_compared_with_outer_waters": {"about": "Each is from its own search, and as DFT left it. Their free energies are by ωB97M-V and the learned potential's vibrations, and are unsure by about 10 kJ/mol. ", "forms": [{"form": "C₃H₄O₄", "spin": "singlet", "the_ligands'_movable_protons_are_on": {"carboxyl O": 2}, "free_energy_kJ_per_mol": 0}, {"form": "C₃H₄O₄", "spin": "singlet", "the_ligands'_movable_protons_are_on": {"carboxyl O": 2}, "conformation": "closed by a hydrogen bond from an acidic OH to another of its oxygens", "free_energy_kJ_per_mol": 7}]}, "its_clusters_with_outer_waters": [{"hydrogen_bonds_given_to_the_outer_waters": 2, "hydrogen_bonds_taken_from_them": 4, "ωB97M-V_charge_on_them_e": 0.11, "ωB97M-V_chemical_potential_less_that_with_no_outer_waters_kJ_per_mol": 4.6}, {"hydrogen_bonds_given_to_the_outer_waters": 2, "hydrogen_bonds_taken_from_them": 5, "ωB97M-V_charge_on_them_e": 0.05, "ωB97M-V_chemical_potential_less_that_with_no_outer_waters_kJ_per_mol": -3.6}, {"hydrogen_bonds_given_to_the_outer_waters": 2, "hydrogen_bonds_taken_from_them": 3, "ωB97M-V_charge_on_them_e": 0.13, "ωB97M-V_chemical_potential_less_that_with_no_outer_waters_kJ_per_mol": 4.9}]}, {"species": "[RuO(C₃H₂O₄)(H₂O)₃]", "spin": "triplet", "spins_tried": ["triplet", "singlet"], "ωB97M-V_⟨S²⟩": 2.011, "coordination_number": 6, "shape": "octahedral", "opposite_each_other": ["H₂O and O", "H₂O and carboxyl O of C₃H₂O₄", "H₂O and carboxyl O of C₃H₂O₄"], "bonds_to_the_centre": [{"donor": "carboxyl O of C₃H₂O₄", "B3LYP-D4_lengths_Å": [2.005, 2.005], "ωB97M-V_bond_orders": [0.46, 0.46]}, {"donor": "O", "B3LYP-D4_lengths_Å": [1.746], "ωB97M-V_bond_orders": [1.63]}, {"donor": "H₂O", "B3LYP-D4_lengths_Å": [2.122, 2.136, 2.23], "ωB97M-V_bond_orders": [0.28, 0.27, 0.18]}], "ωB97M-V_charges_e": {"Ru": 1.45, "C₃H₂O₄": -1.32, "H₂O, on average": 0.17, "O": -0.64}, "ωB97M-V_spin_on_the_centre": 1.22, "most_positive_proton": {"on": "O", "ωB97M-V_charge_e": 0.446, "B3LYP-D4_bond_length_Å": 0.973}, "ωB97M-V_levels_eV": {"highest filled": -9.246, "lowest empty": -0.362}, "ωB97M-V_dipole_D": 21.18, "ωB97M-V_SMD_solvation_energy_kJ_per_mol": -260.1, "B3LYP-D4_zero_point_energy_kJ_per_mol": 351.7, "symmetry_number": 1, "searched": {"relaxations by the learned potential": 440, "constitutions ranked by DFT": 64, "forms that DFT began to relax": 18}, "other_forms": [{"form": "[Ru(C₃H₂O₄)(OH)₂(H₂O)₂]", "spin": "singlet", "shape": "octahedral", "donors": {"carboxyl O of C₃H₂O₄": 2, "H₂O": 2, "OH": 2}, "free_energy_above_it_with_no_outer_waters_kJ_per_mol": {"ωB97M-V": 23.0, "PBE0-D3(BJ)": 27.9, "r²SCAN-D4": 23.8, "LC-ωPBE-D3(BJ)": 33.9}}, {"form": "[Ru(C₃H₂O₄)(OH)₂(H₂O)]", "spin": "singlet", "shape": "trigonal bipyramidal", "donors": {"carboxyl O of C₃H₂O₄": 2, "H₂O": 1, "OH": 2}, "free_energy_above_it_with_no_outer_waters_kJ_per_mol": {"ωB97M-V": 22.0, "PBE0-D3(BJ)": 18.2, "r²SCAN-D4": 26.5, "LC-ωPBE-D3(BJ)": 25.9}}], "B3LYP-D4_harmonic_wavenumbers_cm⁻¹": "58 66 91 101 128 134 143 152 160 178 195 222 247 255 278 313 334 362 375 384 454 458 467 564 566 578 630 646 735 750 764 837 870 950 968 977 1163 1301 1309 1380 1394 1580 1593 1593 1643 1666 3052 3170 3717 3718 3736 3789 3791 3813", "B3LYP-D4_atoms_Å": "Ru 0.000 0.000 0.000; O 1.624 -0.919 -0.733; C 1.839 -2.200 -0.643; O 2.808 -2.724 -1.196; C 0.891 -3.039 0.206; C -0.596 -2.878 -0.079; O -1.097 -1.676 -0.096; O -1.311 -3.868 -0.247; H 1.164 -4.095 0.113; H 1.048 -2.729 1.254; O 1.020 1.842 -0.259; O 0.451 -0.135 1.682; O -1.777 1.064 0.522; O -0.605 0.279 -2.128; H 0.746 2.551 0.349; H 1.987 1.772 -0.167; H -2.028 1.746 -0.126; H -2.554 0.484 0.607; H -0.590 1.199 -2.442; H -1.494 -0.056 -2.334", "its_clusters_with_outer_waters": [{"hydrogen_bonds_given_to_the_outer_waters": 6, "hydrogen_bonds_taken_from_them": 5, "ωB97M-V_charge_on_them_e": 0.22, "B3LYP-D4_bonds_to_the_centre_Å": {"carboxyl O of C₃H₂O₄": [2.01, 2.015], "O": [1.758], "H₂O": [2.091, 2.102, 2.206]}, "ωB97M-V_chemical_potential_less_that_with_no_outer_waters_kJ_per_mol": -34.9}], "the_first_cluster's_B3LYP-D4_atoms_Å": "Ru 0.000 0.000 0.000; O 1.635 -0.966 -0.661; C 1.928 -2.200 -0.417; O 2.891 -2.744 -0.978; C 1.110 -2.968 0.611; C -0.403 -2.892 0.466; O -0.965 -1.737 0.333; O -1.085 -3.927 0.517; H 1.424 -4.016 0.620; H 1.351 -2.524 1.593; O 0.833 1.796 -0.673; O 0.579 0.187 1.649; O -1.789 1.030 0.397; O -0.711 -0.151 -2.083; H 0.933 2.523 0.008; H 1.742 1.697 -1.094; H -1.962 1.673 -0.328; H -2.595 0.428 0.450; H -1.173 0.681 -2.323; H -1.353 -0.902 -2.276; O 3.896 3.688 0.073; H 3.004 3.796 0.474; H 4.151 4.576 -0.219; O 1.361 -0.208 -4.047; H 2.201 -0.511 -3.629; H 0.689 -0.243 -3.335; O -3.559 -3.036 -0.400; H -2.765 -3.454 0.010; H -4.273 -3.716 -0.423; O -2.355 -2.126 -2.667; H -3.022 -1.850 -3.313; H -2.865 -2.465 -1.887; O 0.640 2.342 3.278; H -0.252 2.517 3.614; H 0.557 1.514 2.742; O 2.170 2.405 -4.251; H 1.406 2.996 -4.181; H 1.788 1.489 -4.246; O 1.281 3.741 1.072; H 0.740 4.538 0.967; H 1.034 3.351 1.954; O 3.828 -0.804 -2.828; H 3.569 -1.483 -2.165; H 3.773 0.048 -2.347; O 3.226 1.773 -1.785; H 2.965 2.165 -2.652; H 3.594 2.504 -1.233; O -3.918 -0.517 0.609; H -4.694 -0.147 0.162; H -3.820 -1.435 0.247; O -1.574 2.483 -1.940; H -0.636 2.643 -1.716; H -1.890 3.269 -2.409; O -5.584 -4.917 -0.486; H -6.327 -4.680 0.092; H -5.979 -4.989 -1.369"}], "run_times": ["a search by a learned potential (OrbMol-v2, with a cheap continuum), with single points by B3LYP-D4 in C-PCM water in PySCF, 4 runs (3 to 18 atoms): 18 to 197 s each on 8 vCPUs (AMD EPYC).", "relaxation of the likeliest forms by B3LYP-D4 in C-PCM water, in PySCF, 4 runs (15 to 23 atoms): 127 to 1,032 s each on 8 vCPUs (AMD EPYC, Intel Xeon).", "a search by a learned potential (OrbMol-v2, with a cheap continuum), with single points and forces by B3LYP-D4 in C-PCM water in PySCF, 4 runs (11 to 15 atoms): 123 to 174 s each on 8 vCPUs (AMD EPYC, Intel Xeon).", "relaxation of the likeliest forms by B3LYP-D4 in C-PCM water, in PySCF, 4 runs (3 to 12 atoms): 17 to 244 s each on 4 vCPUs (AMD EPYC, Intel Xeon).", "vibrations by B3LYP-D4 in C-PCM water, in PySCF, 4 runs (3 to 12 atoms): 5 to 330 s each on 4 vCPUs (AMD EPYC).", "def2-TZVPD single points in PySCF, in four functionals in SMD water, and in ωB97M-V also in C-PCM and a vacuum, 23 runs (3 to 23 atoms): 11 to 1,937 s each on 4 vCPUs (AMD EPYC, Intel Xeon).", "vibrations by B3LYP-D4 in C-PCM water, in PySCF, 5 runs (15 to 20 atoms): 199 to 707 s each on 16 vCPUs (AMD EPYC, Intel Xeon).", "a search of outer waters by a learned potential (OrbMol-v2, with a cheap continuum), 11 runs (47 to 56 atoms): 419 to 1,184 s each on 32 vCPUs (AMD EPYC, Intel Xeon).", "relaxation with outer waters by B3LYP-D4 in C-PCM water, in PySCF, 10 runs (47 to 51 atoms): 398 to 1,527 s each on 16 vCPUs (AMD EPYC, Intel Xeon).", "def2-TZVPD single points in PySCF, in three functionals in SMD water, 10 runs (47 to 51 atoms): 655 to 1,469 s each on 16 vCPUs (AMD EPYC, Intel Xeon).", "vibrations with outer waters by B3LYP-D4 in C-PCM water, in PySCF, 13 runs (47 to 56 atoms): 1,481 to 2,318 s each on 32 vCPUs (AMD EPYC, Intel Xeon).", "a search by a learned potential (OrbMol-v2, with a cheap continuum), with single points and forces by B3LYP-D4 in C-PCM water in PySCF, 2 runs (23 to 26 atoms): 513 to 1,198 s each on 16 vCPUs (AMD EPYC).", "relaxation of the likeliest forms by B3LYP-D4 in C-PCM water, in PySCF (23 atoms): 1,325 s on 16 vCPUs (AMD EPYC).", "relaxation with outer waters by B3LYP-D4 in C-PCM water, in PySCF (56 atoms): 1,102 s on 32 vCPUs (AMD EPYC).", "def2-TZVPD single points in PySCF, in three functionals in SMD water (56 atoms): 1,580 s on 32 vCPUs (Intel Xeon)."]}